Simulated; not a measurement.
{"formula": "Ba2Al2Ge3", "space_group": "C2/m", "property": "orbital make-up of the electronic states", "method": {"name": "r²SCAN, with Löwdin's projections of the states", "program": "our DFT code", "known_error": "In our tests on 61 crystals, our DFT code and VASP agreed within 0.05 eV on a centre and 1 point on a share nine times in ten, but another choice of orbitals often changes a share by 10 to 60% of itself, and typically moves a centre by 0.1 eV, or by 0.3 for an early metal's d and 0.7 for a metal's p."}, "notes": ["Our DFT code projects the states on free atoms' orbitals, made orthogonal by Löwdin's method, and our own script averages over energy, so counts and shares are approximate.", "A shell's centre is the mean energy of the middle 80% of its filled states, over all its element's atoms, and its marks are the means around their 10% and 90% points. Its count includes its share of the bonds, so a formally empty shell has one too.", "Energies are from the Fermi level, and states are counted down to −17 eV. A shell may have gaps between its marks, so its centre is a mean and needn't be a level. Weight in a distant band can pull a mark far out, and the centre too.", "Densities of states are of both spins, and are converged to about 5%, except beside narrow peaks and in dips. Those at the Fermi level are averaged over about 0.1 eV, so beside a steep edge they take in its tail.", "The rest of the states lies in shells that aren't named, such as most elements' outer s, or in no orbital, as between the atoms. Most metals' empty p shells aren't projected on, so their neighbours' counts and shares take in part of that weight.", "The empty d shell of Ba is projected on for the shares, and not for the counts.", "The d shell of Ba is wide enough to take in part of the neighbours' states, so its weight at the Fermi level can be too high.", "These states are calculated without spin–orbit coupling, which would split Ba 5p."], "structure": {"cell": {"a": 17.565, "b": 4.32, "c": 12.506, "beta": 125.3}, "sites": [["Ba", "4i", 0.1198, 0, 0.4572], ["Ba", "4i", 0.2341, 0, 0.8387], ["Al", "4i", 0.0777, 0, 0.1339], ["Al", "4i", 0.4677, 0, 0.1954], ["Ge", "4i", 0.0996, 0, 0.9451], ["Ge", "4i", 0.3602, 0, 0.7267], ["Ge", "4i", 0.4372, 0, 0.3838]], "relaxed_in": "r²SCAN", "starting_structure": "a calculated one from the Alexandria database"}, "values": {"filled_shells": {"Ba 5p": {"electrons_per_atom": 5.9, "centre_eV": -13.56, "lower_mark_eV": -13.9, "upper_mark_eV": -12.9}, "Al 3p": {"electrons_per_atom": 2.0, "centre_eV": -3.8, "lower_mark_eV": -9.3, "upper_mark_eV": -0.9}, "Ge 4s": {"electrons_per_atom": 1.5, "centre_eV": -7.93, "lower_mark_eV": -9.7, "upper_mark_eV": -3.6}, "Ge 4p": {"electrons_per_atom": 3.5, "centre_eV": -1.96, "lower_mark_eV": -5.5, "upper_mark_eV": -0.4}}, "states_at_the_fermi_level_per_eV_per_atom": 0.39, "mean_states_per_eV_per_atom_in_ranges_from_the_fermi_level": {"−1.5 to 0 eV": 0.61, "−0.3 to 0 eV": 0.48, "0 to 0.3 eV": 0.22, "0 to 1.5 eV": 0.23}, "shares_at_the_fermi_level_percent": {"Ge 4p": 68, "Ba 5d": 18, "Al 3p": 7, "Ge 4s": 1, "the rest": 6}, "states_at_the_fermi_level_per_eV_per_atom_of_its_element": {"Ba 5d": 0.25, "Al 3p": 0.097, "Ge 4s": 0.01, "Ge 4p": 0.61}}, "ground_state": {"method": "r²SCAN", "program": "our DFT code", "energy_above_hull_meV_per_atom": 43, "magnetic_order": "none"}, "notes_on_the_results": {"notes": ["Within 1.5 eV of the Fermi level the density of states, per eV and atom and averaged over about 0.1 eV, is highest (0.73) at −0.75 eV. It stays above half of that from −2.58 to +0.03 eV, which reaches beyond those 1.5 eV. Within 1.5 eV of the Fermi level it is lowest (0.088) at +0.35 eV."]}, "run_times": {"this_property": ["Our DFT code, r²SCAN single point with density of states, 2 runs (14 atoms, 9×9×9 k-mesh, 16×16×16 k-mesh for the density of states): 6.9 to 8.0 min each on 16 vCPUs (Intel Xeon).", "Of these, the runs added for the analysis of the shells (methods run: r²SCAN) used 1.8 vCPU-hours.", "Of these, the runs added for the analysis of the Fermi level (methods run: r²SCAN) used 2.1 vCPU-hours.", "A calculation may also rest on runs that weren't added for it."]}}